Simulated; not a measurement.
{"formula": "Be4TeO7", "space_group": "F-43m", "property": "phonon spectrum", "method": {"name": "harmonic phonons by finite displacements in r²SCAN", "program": "The DFT code for the forces and phonopy 4.13 for the interpolation, with our own scripts for the force constants and sums", "known_error": "In our tests of r²SCAN on insulators without moments, the highest optical frequency at Γ, without any longitudinal shift, was typically 1.3% from the measured one (91 crystals) and the entropy at 298 K 1.2% (62), with nine in ten within about 6 and 4%, but one soft polar mode was 30% too low."}, "notes": ["The force constants are from frozen waves at 3 distinct wavevectors, on a superlattice that is at least 10 Å across.", "The LO–TO splitting is from Born charges and ε∞ found by perturbation theory with r²SCAN.", "The optical frequencies at Γ are without the shift of the longitudinal modes.", "The sums over the modes are given whether or not the crystal survives to each temperature, and leave out anharmonicity and thermal expansion.", "An instability between the calculated wavevectors could be missed, as could a weak one to a uniform strain.", "The Debye temperature is that of a Debye spectrum with the same mean frequency, and can lie far from the usual one, which rests on the sound waves.", "The dispersion's lines are in the reciprocal axes of the conventional cell, and run from Γ up to the wave that doubles the primitive cell. A point with * is interpolated, which is least sure for the lowest branches, and can make a real mode imaginary. At ζ = 0 the longitudinal modes have their shift for that direction.", "The values leave out spin–orbit coupling.", "The remaining notes are on the crystal's structure and ground state.", "The gap in r²SCAN is typically 20 to 30% too narrow, by our tests."], "structure": {"cell": {"a": 7.581}, "sites": [["Be", "16e", 0.373, 0.373, 0.373], ["Te", "4a", 0, 0, 0], ["O", "4c", 0.25, 0.25, 0.25], ["O", "24f", 0.2533, 0, 0]], "relaxed_in": "r²SCAN", "starting_structure": "a measured one from the Crystallography Open Database"}, "values": {"has_imaginary_modes": false, "highest_frequency_cm-1": 1022, "optical_frequencies_at_gamma_cm-1": [178, 178, 178, 321, 321, 321, 396, 396, 396, 396, 396, 396, 579, 579, 669, 669, 669, 673, 673, 673, 730, 730, 730, 747, 747, 764, 764, 764, 808, 808, 808, 814, 987], "highest_longitudinal_frequency_at_gamma_cm-1": 1022, "frequencies_at_zone_boundary_cm-1": {"L": [126, 126, 222, 238, 238, 248, 324, 324, 349, 349, 385, 386, 484, 484, 506, 538, 586, 586, 636, 636, 666, 690, 690, 701, 701, 712, 730, 730, 788, 794, 794, 801, 801, 899, 959, 1014], "X": [168, 168, 184, 226, 306, 306, 321, 321, 347, 347, 361, 467, 491, 491, 492, 551, 561, 572, 572, 625, 683, 689, 689, 689, 717, 735, 735, 754, 766, 766, 790, 820, 820, 878, 979, 1008]}, "dispersion_cm-1": {"(ζ, 0, 0)": {"ζ = 0": [0, 0, 0, 178, 178, 178, 321, 321, 330, 396, 396, 396, 396, 396, 420, 579, 579, 669, 669, 669, 673, 673, 683, 730, 730, 747, 747, 747, 764, 764, 803, 808, 808, 814, 987, 1022], "ζ = 1/2*": [117, 117, 175, 182, 235, 235, 327, 327, 347, 381, 381, 418, 426, 428, 428, 573, 620, 634, 634, 649, 670, 679, 679, 689, 724, 724, 725, 766, 772, 772, 789, 815, 815, 859, 980, 1016], "ζ = 1": [168, 168, 184, 226, 306, 306, 321, 321, 347, 347, 361, 467, 491, 491, 492, 551, 561, 572, 572, 625, 683, 689, 689, 689, 717, 735, 735, 754, 766, 766, 790, 820, 820, 878, 979, 1008]}, "(ζ, ζ, 0)": {"ζ = 0": [0, 0, 0, 178, 178, 178, 321, 321, 330, 396, 396, 396, 396, 396, 420, 579, 579, 669, 669, 669, 673, 673, 683, 730, 730, 747, 747, 747, 764, 764, 803, 808, 808, 814, 987, 1022], "ζ = 1/2*": [128, 164, 210, 212, 246, 250, 312, 345, 359, 360, 403, 413, 417, 435, 496, 564, 597, 611, 625, 634, 675, 690, 693, 699, 707, 709, 728, 738, 776, 785, 791, 809, 811, 899, 965, 1005], "ζ = 1": [168, 168, 184, 226, 306, 306, 321, 321, 347, 347, 361, 467, 491, 491, 492, 551, 561, 572, 572, 625, 683, 689, 689, 689, 717, 735, 735, 754, 766, 766, 790, 820, 820, 878, 979, 1008]}, "(ζ, ζ, ζ)": {"ζ = 0": [0, 0, 0, 178, 178, 178, 321, 321, 330, 396, 396, 396, 396, 396, 420, 579, 579, 669, 669, 669, 673, 673, 683, 730, 730, 747, 747, 747, 764, 764, 803, 808, 808, 814, 987, 1022], "ζ = 1/4*": [87, 87, 173, 200, 211, 211, 316, 316, 369, 379, 379, 391, 425, 432, 432, 595, 595, 640, 652, 652, 668, 680, 680, 709, 709, 722, 735, 735, 786, 786, 792, 805, 805, 862, 978, 1017], "ζ = 1/2": [126, 126, 222, 238, 238, 248, 324, 324, 349, 349, 385, 386, 484, 484, 506, 538, 586, 586, 636, 636, 666, 690, 690, 701, 701, 712, 730, 730, 788, 794, 794, 801, 801, 899, 959, 1014]}}, "density_of_states": {"bin_width_cm-1": 100, "percent_of_modes": [1, 7, 9, 14, 9, 8, 18, 21, 7, 4, 3]}, "mean_frequency_cm-1": 563, "mean_frequency_by_element_cm-1": {"Be": 684, "Te": 272, "O": 535}, "debye_temperature_of_the_mean_frequency_K": 1079, "widest_gap_cm-1": 31, "branch_groups": [{"branches": 34, "range_cm-1": [0, 918], "kinetic_energy_percent": {"O": 60, "Be": 31}}, {"branches": 1, "range_cm-1": [949, 987], "kinetic_energy_percent": {"Be": 65, "O": 34}}, {"branches": 1, "range_cm-1": [1002, 1022], "kinetic_energy_percent": {"Be": 71, "O": 28}}], "zero_point_energy_meV_per_atom": 104.6, "vibrational_free_energy_meV_per_atom": {"50 K": 105, "100 K": 104, "200 K": 101, "298 K": 93, "600 K": 42, "1000 K": -77}, "vibrational_entropy_J_per_K_mol_atoms": {"50 K": 0.2, "100 K": 1.3, "200 K": 5.3, "298 K": 9.9, "600 K": 22.5, "1000 K": 34.0}, "isochoric_heat_capacity_J_per_K_mol_atoms": {"50 K": 0.7, "100 K": 3.0, "200 K": 9.1, "298 K": 14.1, "600 K": 21.1, "1000 K": 23.4}, "isochoric_specific_heat_at_298_K_J_per_g_K": 0.616, "mean_on_site_force_constant_N_per_m": {"Be": 269, "Te": 807, "O": 315}, "rms_displacement_along_one_axis_at_298_K_Å": {"Be": 0.067, "Te": 0.045, "O": 0.066}, "rms_displacement_along_one_axis_at_0_K_Å": {"Be": 0.056, "Te": 0.026, "O": 0.05}}, "ground_state": {"method": "r²SCAN", "program": "dft", "energy_above_hull_meV_per_atom": 0, "magnetic_order": "none"}, "notes_on_the_results": {"notes": ["The zone's boundary is listed only where a wave doubles the cell. The softest mode there has 57% of its kinetic energy on Te and 35% on O, and moves the atoms mostly across the wavevector."]}, "run_times": {"this_property": ["r²SCAN single point, 7 runs (12 atoms, 6×6×6 k-mesh): 9 to 18 s each on 4 vCPUs (AMD EPYC), summing to 1.9 min.", "r²SCAN single point, 15 runs (24 atoms, 108 k-points): 10 to 19 s each on 16 vCPUs (AMD EPYC), summing to 3.2 min.", "r²SCAN DFPT permittivity and Born charges with their ground state (12 atoms, 5×5×5 k-mesh, further k-points of its own for the field's response): 18 s on 4 vCPUs (Intel Xeon 6975P-C).", "phonopy, phonon spectrum and thermal properties from given force constants (12 atoms): 6 s on 4 vCPUs (Intel Xeon).", "phonopy, phonon density of states from given force constants (12 atoms): 3 s on 4 vCPUs (Intel Xeon).", "phonopy, phonon dispersion from given force constants (12 atoms): 2 s on 4 vCPUs (AMD EPYC).", "Together these used 61 vCPU-minutes."]}}